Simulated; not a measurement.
{"property": "migration barrier of a dopant or an impurity", "host": "InGaAs2", "host_structure": "ordered zinc-blende", "guest": "Ru", "defect": "interstitial Ru", "charge": 1, "unpaired_electrons": 1, "choice_of_charge": "A rough first look in r²SCAN tried the charges +2, +1 and 0. This one was taken as the lowest of those over part of the gap. It needn't be the stable one at a given Fermi level.", "definition": "The highest point of the lowest path that was found on which the guest can travel without end in at least one direction, counted from the defect's lowest form (a form is a relaxed local minimum), at a fixed charge and spin. As for diffusion in equilibrium, the path needn't pass through that form, though a guest that starts there has to get out of it first. The guest may take a host atom's site while that atom stays beside it (within 3.3 Å for the lowest form, unless the path has a lower one, and about 4.7 Å on the way, or 0.3 Å more in the larger cell). It leaves out the energy to form the defect, and any trapping at others.", "method": "Plane-wave PAW DFT in our DFT code, on the host's r²SCAN lattice, with the supercell fixed and all atoms free. Forms were relaxed from many starts and joined by climbing-image elastic bands, in r²SCAN at 420 eV, in 64 sites with 2×2×2 k-points. The search then went on from its low forms and hops in 144 sites with one mean-value k-point. In all it took 208 relaxations and 65 bands in r²SCAN. r²SCAN's barrier is from single points on the deciding structures, at 520 eV with 2×2×2 k-points. HSE06's adds to each of those the change from r²SCAN to HSE06 in the 64-site cell, where both relaxed the forms and the bands. HSE06 had no search of its own. The number of unpaired electrons was held, and a path on which it changes could be lower. A charged cell has a uniform background, and no correction, which would nearly cancel in a barrier. There is no zero-point, thermal, spin–orbit or added dispersion term.", "known_errors": "Against measured barriers of interstitials, r²SCAN missed 13 in covalent semiconductors, mostly silicon, by 0.11 eV on average (at worst 0.75 too low); 5 of H, Li and He in TiO₂, SnO₂ and In₂O₃ by 0.42 eV on average (at worst 1.15 too low); and 10 loosely measured ones, most in nitrides, by 0.43 eV on average (at worst 1.15 too low). HSE06 did about as well. None was of a halogen or in HfO₂, ZrO₂ or Al₂O₃, and a measured barrier can include trapping or be along a harder direction. The search can miss a lower form or path. A second one, with other random starts and twice the effort, moved 3 of 97 barriers by over 0.1 eV. VASP, on the same structures, came within 0.02 eV of 18 r²SCAN barriers of closed-shell defects in hosts with a gap, on average, and 0.11 at worst.", "doubts": ["Some of these results are doubtful; see the notes after them."], "migration_barrier_eV": {"r2SCAN": 0.48, "HSE06": 0.57}, "r2SCAN_barrier_is_for_travel": "within the (0 0 1) plane", "directions": {"about": "These are r²SCAN's as relaxed, and those by extent count from form A. Directions and planes are in the conventional cell, and stand for their equivalents, which together may span more dimensions than one path does. All but the lowest had a lighter search, and so are upper bounds.", "r2SCAN_barriers_by_extent_of_travel_eV": {"within the (0 0 1) plane": 0.45}}, "path": {"about": "Structures and energies here are r²SCAN's as relaxed, before the final single points, and energies count from form A. A letter stands for all of a form's copies by symmetry, and a hop may be taken either way. Up to five of the lowest forms are listed, with those on the path. Other atoms than those named may lie well off their sites.", "forms": {"A": {"r2SCAN_energy_eV": 0.0, "is": "Ru between the sites. Nearest to the guest are 2 Ga at 2.56 Å, 5 As at 2.76 to 2.83 Å and 2 In at 2.82 Å."}, "B": {"r2SCAN_energy_eV": 0.28, "is": "Ru between the sites. Nearest to the guest are 3 As at 2.35 to 2.67 Å, 1 Ga at 2.39 Å, 1 In at 2.79 Å and 1 Ga at 2.90 Å."}, "C": {"r2SCAN_energy_eV": 0.31, "is": "Ru on a site of Ga, with a displaced Ga atom 2.4 Å from it. Nearest to the guest are 4 As at 2.42 to 2.51 Å and 1 Ga at 2.43 Å."}, "D": {"r2SCAN_energy_eV": 0.37, "is": "Ru between the sites. Nearest to the guest are 3 As at 2.38 to 2.49 Å, 1 Ga at 2.48 Å, 1 Ga at 2.73 Å and 1 In at 2.77 Å."}, "E": {"r2SCAN_energy_eV": 0.37, "is": "Ru between the sites. Nearest to the guest are 1 As at 2.28 Å, 1 Ga at 2.44 Å, 2 As at 2.59 to 2.65 Å and 1 In at 2.68 Å."}}, "hops": [{"hop": 1, "between": ["A", "B"], "largest_moves": "Ru by 1.4 Å", "r2SCAN_energies_along_it_eV": [0.0, 0.07, 0.22, 0.45, 0.27], "is_the_highest": true, "its_moments_or_occupations_change_on_the_way": true}, {"hop": 2, "between": ["B", "B"], "largest_moves": "Ru by 1.4 Å", "r2SCAN_energies_along_it_eV": [0.27, 0.32, 0.44, 0.37, 0.27]}], "a_sequence_of_hops_that_repeats": [1, 2, 1], "at_the_highest_saddle": "Nearest to the guest are 1 Ga at 2.34 Å, 2 As at 2.40 to 2.42 Å, 1 In at 2.89 Å, 1 Ga at 2.90 Å and 1 As at 2.90 Å."}, "other_spins_with_energies_over_this_lowest_form": [{"unpaired_electrons": 3, "lowest_form_eV": {"r2SCAN": 0.17, "HSE06": 0.19}, "top_of_its_path_eV": {"r2SCAN": 0.54, "HSE06": 0.65}}], "r2SCAN_as_relaxed_by_sites_in_the_supercell_eV": {"64": 0.46, "144": 0.45, "64, for the larger cell's form and saddle": 0.46}, "structures": {"about": "The cells are the host's r²SCAN ones. The atoms are those within 4.5 Å of the guest, in Å from it, as r²SCAN relaxed them. The saddle needn't lie beside the lowest form.", "space_group": "P-4m2 (115)", "conventional_cell_ang": [[4.153, 0.0, 0.0], [0.0, 4.153, 0.0], [0.0, 0.0, 5.924]], "supercell_ang": [[12.458, 0.0, 11.847], [0.0, 12.458, 11.847], [0.0, -12.458, 11.847]], "lowest_form": ["Ru 0.00 0.00 0.00", "Ga 0.00 2.14 1.42", "Ga 0.00 -2.13 1.42", "As 0.00 0.00 2.76", "In 2.11 0.00 -1.88", "In -2.11 0.00 -1.88", "As 2.01 -1.98 -0.08", "As -2.01 1.98 -0.08", "As -2.01 -1.98 -0.08", "As 2.02 1.99 -0.08", "As 0.00 0.00 -3.44"], "highest_saddle": ["Ru 0.00 0.00 0.00", "Ga -0.85 2.01 0.84", "As 1.69 1.58 -0.67", "As -0.56 -0.66 2.26", "In 1.57 -0.47 -2.38", "Ga -0.65 -2.69 0.86", "As 1.46 -2.45 -0.55", "As -2.80 1.70 -0.61", "In -2.55 -0.44 -2.12", "As -2.68 -2.55 -0.56", "As -0.58 -0.45 -3.85", "Ga 3.69 1.59 0.78", "In 1.56 -0.49 3.78", "As 3.61 -0.45 2.16", "Ga 3.57 -2.51 0.79"]}, "notes_on_the_results": {"doubts": ["The search reached its limit of time before it had tried every likely hop, so a lower path is likelier than usual."]}, "warnings_in_any_run_including_those_set_aside": {"cutoff_below_recommended": "The cutoff of 420 eV is below the recommended 500 eV.", "changed_orbitals": "An atom's p, d or f electrons moved to other orbitals or atoms between two SCF runs.", "neb_electronic_states": "The barrier may be based on energies from two different electronic states.", "changed_spin": "The magnetic moment of an atom or the cell changed by 0.1 Bohr magnetons between two SCF runs.", "barrier_in_doubt": "The path is highest at an end point, so it has no barrier, to the accuracy of force_tolerance.", "neb_end_point": "The last end point is at least 0.052 eV higher than another geometry on the same side of the energy maximum, so the barrier from this end point is underestimated.", "lost_moment": "An atom or the cell lost its initial magnetic moment."}, "run_times": ["a first look at one charge, with several r²SCAN relaxations side by side, in our DFT code (65 atoms): 4,475 s on 16 vCPUs (AMD EPYC).", "a stretch of the search, which is many r²SCAN relaxations and elastic bands, in our DFT code, 16 runs (65 to 145 atoms): 1,099 to 7,851 s each on 32 vCPUs (AMD EPYC).", "r²SCAN single point, in our DFT code, 6 runs (65 atoms): 99 to 261 s each on 16 vCPUs (AMD EPYC).", "r²SCAN single point, at the higher cutoff and on the finer mesh, in our DFT code, 8 runs (145 atoms): 513 to 850 s each on 16 vCPUs (AMD EPYC).", "relaxations in r²SCAN and then in HSE06, in our DFT code, 4 runs (65 atoms): 1,053 to 1,580 s each on 16 vCPUs (AMD EPYC).", "elastic bands in r²SCAN and then in HSE06, with their ends' relaxations, in our DFT code, 8 runs (65 atoms): 2,632 to 10,767 s each on 32 vCPUs (AMD EPYC, Intel Xeon).", "HSE06 single point, in our DFT code, 2 runs (65 atoms): 609 to 1,375 s each on 16 vCPUs (AMD EPYC).", "HSE06 single point, in our DFT code (65 atoms): 613 s on 32 vCPUs (AMD EPYC)."]}